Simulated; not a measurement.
{"material": "amorphous As₃₈Sb₉Se₄₅.₆S₇.₄", "family": "chalcogenide glasses", "design": {"Ge": 0, "As": 38, "Sb": 9, "Si": 0, "Ga": 0, "chalcogens": {"Se": 86, "S": 14}}, "nominal_atomic_percent": {"As": 38, "Sb": 9, "Se": 45.58, "S": 7.42}, "method": "One small cell of this glass, which a learned potential quenched from the melt. r²SCAN-D3 in the DFT code relaxed the atoms without spin, in a cell whose volume the potential had set, and HSE06 was run on the result. A gap lies between a cell's highest filled and lowest empty levels at Γ. The gap without tail states leaves about four orbitals per hundred atoms out of each band. The formation energy is from the elements' crystals, with no correction. The quench is many orders of magnitude faster than any real melt's, and the glass has no hydrogen or pores, so a deposited film may be denser or lighter. This composition may crystallise or unmix when it is really melted. In tests r²SCAN-D3 lowered the potential's resting cells by 20 to 75 meV/atom, so the potential's structures are approximate. No glass with Sb and without Ge was compared with measurements. In such selenides this potential has given Sb four Se at 2.72 Å, where measured Ge–Ga–Sb–Se glasses have three at 2.58 Å, so this network may be its artefact.", "check_against_measurements": "None of these values has been checked against measurements.", "atoms_in_the_cell": {"As": 31, "S": 6, "Sb": 7, "Se": 37}, "shows_crystalline_order": false, "formation_energy_ev_per_atom": -0.053, "r2scan_gap_ev": 1.168, "r2scan_gap_without_tail_states_ev": 1.716, "hse06_gap_ev": 1.594, "hse06_gap_without_tail_states_ev": 2.163, "relaxation": {"converged": true, "steps": 54, "energy_change_ev": -2.526, "largest_force_left_ev_per_angstrom": 0.042}, "structure_from_the_learned_potential": {"cubic_cell_side_angstrom": 13.441, "positions_angstrom": {"As": [[3.726, 0.659, 2.253], [11.883, 0.179, 11.419], [5.316, 7.463, 5.622], [3.773, 6.491, 2.57], [7.504, 7.116, 9.313], [10.734, 2.388, 3.855], [13.143, 9.145, 6.109], [3.954, 6.627, 10.396], [9.283, 9.12, 2.796], [10.674, 12.224, 2.411], [12.057, 7.079, 12.822], [12.137, 0.129, 7.943], [6.881, 3.313, 5.116], [4.527, 8.835, 9.309], [4.781, 3.265, 12.405], [5.738, 9.991, 11.126], [12.41, 3.715, 11.479], [7.846, 1.006, 4.793], [5.28, 8.404, 12.987], [2.164, 0.271, 6.722], [8.657, 9.714, 0.431], [0.013, 2.211, 8.424], [3.551, 10.975, 11.833], [3.108, 10.263, 5.791], [1.862, 2.363, 5.297], [12.36, 6.932, 5.311], [0.537, 5.841, 6.878], [11.362, 3.249, 9.25], [0.568, 12.728, 2.977], [10.194, 4.646, 1.193], [6.127, 5.587, 2.322]], "S": [[10.547, 6.889, 1.095], [6.769, 11.012, 7.395], [12.493, 13.079, 1.327], [3.169, 9.215, 13.209], [10.367, 1.305, 10.1], [5.874, 13.321, 2.19]], "Sb": [[8.382, 9.644, 6.163], [12.253, 6.079, 8.899], [10.76, 9.23, 10.017], [8.549, 12.397, 8.376], [5.75, 3.865, 8.734], [6.042, 0.04, 13.202], [0.317, 5.573, 2.49]], "Se": [[5.584, 3.368, 3.094], [0.097, 12.581, 6.255], [6.211, 5.904, 11.021], [9.28, 12.02, 0.425], [10.511, 6.868, 6.767], [9.915, 4.652, 3.616], [4.124, 2.371, 10.299], [6.34, 9.861, 1.151], [11.521, 9.973, 2.776], [2.472, 12.146, 1.62], [4.813, 9.438, 4.33], [10.344, 11.189, 6.899], [5.217, 2.421, 6.577], [13.126, 2.998, 6.142], [0.956, 1.682, 3.171], [0.298, 1.718, 11.588], [3.611, 12.574, 5.175], [9.453, 7.058, 10.731], [9.782, 1.745, 6.003], [2.542, 10.09, 9.829], [8.926, 10.993, 10.555], [8.906, 1.359, 2.639], [1.151, 8.054, 7.741], [3.599, 1.218, 13.259], [7.134, 6.667, 4.229], [8.121, 10.933, 3.907], [0.667, 5.175, 10.671], [12.955, 12.21, 9.742], [2.605, 4.544, 1.819], [3.515, 6.036, 4.918], [7.921, 5.305, 7.83], [1.286, 9.527, 4.34], [11.907, 9.429, 12.326], [6.999, 2.415, 12.803], [12.448, 3.767, 1.129], [0.595, 7.426, 0.702], [3.861, 5.587, 8.233]]}}, "structure_relaxed_by_dft": {"cubic_cell_side_angstrom": 13.441, "positions_angstrom": {"As": [[3.574, 0.59, 1.207], [13.336, 0.823, 12.11], [5.205, 7.402, 5.983], [3.519, 6.738, 2.912], [7.136, 6.922, 9.462], [10.817, 2.392, 4.036], [12.621, 9.726, 5.178], [3.73, 5.561, 10.438], [9.318, 9.217, 3.068], [10.442, 12.566, 2.85], [11.966, 7.115, 12.889], [12.354, 0.267, 8.619], [6.993, 3.673, 4.66], [3.756, 7.915, 9.503], [5.084, 1.999, 11.569], [5.115, 9.446, 10.975], [0.2, 4.625, 11.314], [7.632, 1.327, 4.438], [5.975, 7.909, 12.768], [2.161, 0.336, 6.913], [8.677, 9.688, 0.697], [0.183, 2.44, 8.618], [3.124, 9.493, 12.47], [2.779, 10.364, 5.899], [1.756, 2.498, 5.596], [11.979, 7.443, 4.55], [0.104, 6.44, 6.264], [11.877, 3.494, 10.012], [0.536, 12.97, 3.213], [10.167, 4.614, 1.336], [5.923, 6.255, 2.294]], "S": [[10.301, 6.866, 1.04], [6.707, 12.101, 7.306], [12.218, 0.158, 1.867], [3.819, 7.446, 13.279], [11.388, 1.79, 11.405], [5.524, 13.193, 2.073]], "Sb": [[7.955, 10.142, 6.469], [11.675, 6.784, 8.073], [10.233, 9.284, 10.153], [8.621, 12.788, 8.671], [6.263, 3.379, 8.401], [6.565, 12.709, 13.307], [0.301, 5.547, 2.4]], "Se": [[6.012, 3.838, 2.498], [13.431, 12.749, 6.7], [6.142, 5.224, 11.002], [9.264, 12.09, 0.665], [10.102, 7.546, 6.045], [10.141, 4.721, 3.765], [5.34, 1.013, 9.442], [6.289, 9.674, 1.084], [11.529, 10.23, 2.716], [2.016, 12.22, 1.422], [4.763, 9.518, 4.821], [10.183, 11.276, 7.244], [5.487, 2.322, 6.065], [12.93, 2.981, 6.349], [1.396, 1.812, 3.341], [1.52, 2.572, 11.667], [3.202, 12.615, 5.077], [8.939, 7.231, 11.086], [9.488, 1.776, 5.968], [1.798, 8.794, 10.618], [8.4, 11.045, 10.665], [9.19, 1.55, 2.432], [0.134, 8.553, 7.505], [3.917, 13.374, 12.307], [6.964, 6.994, 4.288], [8.007, 11.001, 4.003], [0.958, 5.525, 9.255], [0.269, 12.668, 10.328], [2.699, 4.667, 1.967], [3.589, 5.894, 5.166], [8.038, 5.761, 7.7], [1.352, 9.5, 4.153], [11.669, 9.44, 12.387], [7.257, 1.685, 12.624], [12.432, 3.884, 0.9], [0.39, 7.664, 0.848], [3.932, 4.478, 8.274]]}}, "run_times": ["a learned potential's quench at 0.5 K/ps in LAMMPS, 4 melts to a run, 4 runs (399 to 401 atoms): 4,556 to 6,915 s each on 4 vCPUs (AMD EPYC, Intel Xeon).", "a learned potential's quench of 6 small cells in LAMMPS (81 atoms): 207 s on 4 vCPUs (AMD EPYC).", "r²SCAN-D3 relaxation, 6 runs (80 to 81 atoms): 116 to 1,014 s each on 16 vCPUs (AMD EPYC, Intel Xeon).", "r²SCAN-D3 single point, 6 runs (80 to 81 atoms): 10 to 24 s each on 16 vCPUs (AMD EPYC, Intel Xeon).", "HSE06 single point, 6 runs (80 to 81 atoms): 29 to 90 s each on 16 vCPUs (AMD EPYC, Intel Xeon)."]}